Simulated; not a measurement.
{"formula": "Pb12Ta9O20F29", "space_group": "I4/m", "property": "band gap", "method": {"name": "HSE06, without phonons or spin–orbit coupling, but for the values that name the coupling", "program": "dft"}, "notes": ["The change that spin–orbit coupling makes to the gap is from HSE06 made self-consistent with it.", "HSE06's band edges weren't searched for again with the coupling, so its gap with that may really be narrower.", "In our tests on five halides of Tl or Pb, HSE06's gap with the coupling was 0.4 to 1.0 eV narrower than the measured one.", "Coordinates of k are in the reciprocal axes of the conventional cell."], "caution": "The crystal's structure or ground state is in some doubt; see the notes after the results.", "structure": {"cell": {"a": 22.905, "c": 3.894}, "sites": [["Pb", "8h", 0.1025, 0.4557, 0], ["Pb", "8h", 0.2101, 0.6017, 0], ["Pb", "8h", 0.2541, 0.3279, 0], ["Ta", "2a", 0, 0, 0], ["Ta", "8h", 0.0267, 0.7665, 0], ["Ta", "8h", 0.1019, 0.1307, 0], ["O", "8h", 0.0479, 0.198, 0], ["O", "8h", 0.0437, 0.0719, 0], ["O", "8h", 0.076, 0.8313, 0], ["O", "8h", 0.2543, 0.4716, 0], ["O", "8h", 0.363, 0.6085, 0], ["F", "2b", 0, 0, 0.5], ["F", "8h", 0.0044, 0.4359, 0], ["F", "8h", 0.0185, 0.3118, 0], ["F", "8h", 0.0991, 0.7134, 0], ["F", "8h", 0.1133, 0.5765, 0], ["F", "8h", 0.1472, 0.3298, 0], ["F", "8h", 0.1672, 0.194, 0], ["F", "8h", 0.2246, 0.714, 0]], "relaxed_in": "r²SCAN", "starting_structure": "a measured one from the Crystallography Open Database"}, "values": {"band_gap_eV": 4.06, "gap_type": "indirect", "valence_top_at": "zone-boundary point k = (0.5, 0.5, 0.5)", "conduction_bottom_at": "zone-boundary point k = (1, 0, 0)", "least_direct_gap_eV": 4.59, "least_direct_gap_at": "Γ", "band_gap_with_spin_orbit_eV": 3.95, "least_direct_gap_with_spin_orbit_eV": 4.49}, "ground_state": {"method": "r²SCAN", "program": "dft", "energy_above_hull_meV_per_atom": 0, "band_gap_eV": 3.03, "band_gap_with_spin_orbit_eV": 2.91, "magnetic_order": "none"}, "notes_on_the_results": {"notes": ["The remaining notes are on the crystal's structure and ground state.", "The ground state's band edges weren't searched for again with spin–orbit coupling, so its gap with that may be too wide."], "on_the_method": {"known_error": "In our tests on 35 oxides of early transition metals to which it gave over 4 eV, HSE06's gap was always wider than the measured one, mostly an edge of absorption, by 1.0 eV on average."}}, "run_times": {"this_property": ["HSE06 single point with band energies, 2 runs (70 atoms, 5 k-points): 62 s (bands at 4 k-points) and 1.9 min (bands at 3 k-points) on 32 vCPUs (Intel Xeon).", "HSE06+SOC single point with band energies (70 atoms, 5 k-points, bands at 3 k-points): 10 min on 32 vCPUs (Intel Xeon).", "Together these used 6.9 vCPU-hours."]}}